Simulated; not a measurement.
{"material": "amorphous Zn₆₇Al₃₃ oxide", "nominal_atomic_percent": {"Al": 15.24, "O": 53.81, "Zn": 30.95}, "how_its_cells_were_made": "The learned potential PET-MAD-S 1.6 cooled 6 melts of about 102 atoms (starting temperature 3200 to 3400 K) at 69 to 75 K/ps, with its pressure corrected to DFT's, to 45% of their starting temperature, and then to 300 K in a few ps. VASP, in r²SCAN+rVV10 without spin, then relaxed each glass's atoms and volume at 0 K. Springs kept the hot anions from pairing. So fast a quench leaves more disorder than a real glass has, and the composition may really crystallise or unmix.", "cell": "Number 6 of 6. One cell's values scatter about the glass's.", "atoms_in_the_cell": {"Al": 16, "O": 56, "Zn": 32}, "structure": {"method": "A learned potential's quench, last relaxed in r²SCAN+rVV10 by our DFT code.", "cubic_cell_side_angstrom": 10.629, "positions_angstrom": {"Al": [[6.26, 1.75, 9.5], [10.56, 8.51, 2.77], [0.69, 9.9, 0.09], [2.69, 8.32, 1.62], [9.33, 6.16, 1.0], [9.76, 0.77, 2.44], [10.46, 9.85, 7.95], [2.17, 9.45, 4.62], [6.64, 2.72, 6.44], [4.43, 0.02, 2.68], [2.44, 4.34, 10.52], [1.28, 1.89, 8.89], [3.6, 6.54, 6.0], [4.5, 6.46, 9.13], [7.24, 8.12, 2.17], [10.12, 4.47, 9.7]], "O": [[10.58, 8.13, 4.58], [2.05, 2.78, 7.43], [9.48, 4.44, 0.74], [8.13, 1.78, 6.63], [7.94, 3.18, 2.99], [5.7, 2.45, 7.94], [6.65, 3.24, 10.39], [1.91, 5.73, 6.04], [1.99, 4.08, 1.51], [9.01, 0.61, 4.08], [2.71, 8.21, 5.84], [3.83, 5.38, 10.36], [6.11, 10.59, 3.13], [1.68, 8.43, 0.16], [0.21, 2.08, 2.69], [1.19, 5.2, 9.45], [7.36, 8.42, 8.36], [1.03, 8.51, 7.95], [3.02, 6.71, 2.11], [9.2, 9.48, 6.75], [2.66, 2.9, 4.49], [5.0, 0.67, 9.99], [0.14, 0.93, 7.73], [5.67, 2.28, 5.04], [6.17, 6.01, 9.53], [9.72, 6.35, 6.58], [3.66, 1.48, 2.12], [9.5, 6.54, 9.87], [4.0, 9.46, 1.41], [3.79, 10.16, 4.28], [1.1, 0.08, 5.24], [5.35, 4.51, 2.44], [2.85, 2.78, 9.77], [7.72, 0.85, 9.12], [10.24, 3.27, 5.55], [4.39, 5.42, 4.8], [5.24, 7.45, 6.01], [3.81, 5.86, 7.67], [7.8, 5.88, 4.42], [8.89, 4.15, 8.46], [10.61, 2.76, 9.64], [9.94, 9.66, 9.65], [7.0, 4.43, 6.65], [8.48, 1.07, 1.28], [3.44, 0.41, 7.14], [1.74, 8.89, 3.0], [7.69, 6.48, 1.5], [6.16, 10.01, 6.21], [0.17, 5.12, 3.71], [1.71, 0.47, 9.96], [10.59, 7.01, 1.81], [10.56, 10.01, 1.69], [7.0, 8.89, 0.54], [5.83, 7.77, 3.11], [8.69, 8.67, 2.99], [4.35, 8.27, 8.99]], "Zn": [[10.01, 1.34, 5.66], [8.26, 2.95, 1.0], [0.7, 7.27, 9.57], [5.65, 8.58, 7.49], [2.05, 2.47, 2.61], [5.4, 4.56, 0.53], [9.15, 2.1, 8.41], [5.66, 8.94, 4.59], [3.33, 1.17, 0.27], [4.61, 6.28, 3.01], [7.53, 7.35, 9.97], [8.62, 7.57, 7.35], [7.62, 10.56, 7.33], [3.83, 2.07, 8.14], [2.19, 4.72, 7.69], [7.01, 4.53, 8.67], [4.75, 0.63, 5.66], [6.27, 5.88, 5.53], [9.07, 4.49, 6.49], [9.58, 6.43, 4.48], [7.18, 4.97, 2.9], [2.13, 1.55, 5.86], [8.3, 10.29, 10.6], [4.45, 3.57, 4.05], [1.42, 5.69, 2.37], [7.18, 1.45, 3.51], [5.19, 9.42, 10.48], [9.79, 3.47, 3.54], [1.32, 4.2, 5.03], [9.06, 9.43, 4.8], [0.82, 7.36, 6.24], [2.9, 9.23, 7.67]]}}, "density": {"method": "The volume that VASP's r²SCAN+rVV10 gave after the learned potential's quench.", "known_error": "It was 4% from the measured density (root mean square) in 45 oxide glasses and dense films.", "g_per_cm3": 4.73}, "thermal_conductivity": {"method": "Calculated by the harmonic theory of Allen and Feldman, in r²SCAN+rVV10 without spin, by our plane-wave PAW DFT code. That relaxed the cell's atoms again at its volume, to 0.003 eV/Å, and found its force constants by perturbation theory, at 500 eV and Γ. They were interpolated to 4×4×4 wavevectors, with the long-ranged forces of the Born charges. A mode's diffusivity sums its couplings to the others by the heat flux, and we gave that sum's delta function a Gaussian's standard deviation of 1.1 meV, which is four spacings of the lower half of the modes. The modes have Bose–Einstein statistics, and the structure is frozen at every temperature. Anharmonicity, the long free paths of sound waves, any electrons' heat and a film's interfaces are left out.", "known_error": "It usually reads low, and it failed its check on films. For about 55 bulk oxide glasses at room temperature, it gave a median 0.8 of the measured value, and 0.65 to 1.1 for eight in ten. About a quarter of those were measured as diffusivities, which we multiplied by our own heat capacities. For 19 oxide and nitride films the median was 0.8 too, but that range was 0.5 to 1.6, and it predicted the changes between one laboratory's films no better than assuming none. In–Zn and In–Ga–Zn oxides read 0.45 to 0.75, and no oxide of Hf or Zr could be checked. Other temperatures are nearly unchecked, and the cold values can be much lower still, as Si₃N₄'s was at 100 K.", "at_300_k_w_per_m_k": 0.822, "along_x_y_and_z_at_300_k_w_per_m_k": [0.801, 0.854, 0.81], "by_temperature_w_per_m_k": {"100 K": 0.454, "150 K": 0.601, "200 K": 0.702, "250 K": 0.772, "300 K": 0.822, "400 K": 0.883, "500 K": 0.918, "600 K": 0.939}}, "dielectric_response": {"method": "Perturbation theory in r²SCAN+rVV10 by our DFT code, on a shifted 2×2×2 mesh, with the ions' part from the harmonic modes at Γ. One soft mode can dominate that part in a cell.", "known_error": "These weren't themselves checked against measurements. In 356 oxide cells both constants were a median 2% above those of a method in VASP, whose static constant erred by about 25% against measured oxides. That one was 1.6 to 1.8 times too high for five of nine films with much La or Zr, and only 0.4 to 0.6 of the four highest measured constants, those of Nb₂O₅, SrTa₂O₆, LaLuO₃ and a bismuth borate.", "electronic_dielectric_constant": 3.58, "static_dielectric_constant": 15.3, "mean_born_charges_e": {"Al": 2.7, "O": -1.96, "Zn": 2.07}}, "run_times": ["r²SCAN+rVV10 relaxation, perturbation theory with a field and Allen–Feldman sums in our DFT code (104 atoms): 538 s on 16 vCPUs (AMD EPYC)."]}